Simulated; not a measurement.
{"formula": "C5H8O4", "space_group": "C2/c", "property": "band gap", "method": {"name": "HSE06, without phonons or spin–orbit coupling, but for the values that name the coupling", "program": "dft", "known_error": "In our tests on crystals of molecules or rare-gas atoms, HSE06's gap was 2 to 4.6 eV narrower than our G₀W₀'s and 3.8 narrower than one measured band gap, though 0.3 above one edge of absorption."}, "notes": ["HSE06's band edges were sought on its k-mesh, at points where the ground state's bands lie at or near their edges, and where its own levels pointed to a narrower gap. So a place that symmetry doesn't fix is usually taken from those bands, and is only rough.", "Coordinates of k are in the reciprocal axes of the conventional cell."], "structure": {"cell": {"a": 12.894, "b": 4.631, "c": 9.33, "beta": 100.76}, "sites": [["C", "4e", 0, 0.1436, 0.25], ["C", "8f", 0.0801, 0.049, 0.6956], ["C", "8f", 0.1547, 0.0961, 0.1142], ["H", "8f", 0.0394, 0.2845, 0.3376], ["H", "8f", 0.0395, 0.2122, 0.6197], ["H", "8f", 0.1261, 0.1732, 0.7846], ["H", "8f", 0.2147, 0.4626, 0.953], ["O", "8f", 0.1352, 0.3251, 0.0475], ["O", "8f", 0.2414, 0.0537, 0.614]], "relaxed_in": "r²SCAN+rVV10", "starting_structure": "a measured one from the Crystallography Open Database"}, "values": {"band_gap_eV": 6.82, "gap_type": "indirect, but nearly direct", "valence_top_at": "near k = (0, 0.42, 0)", "conduction_bottom_at": "zone-boundary point k = (0.5, 0.5, 0)", "least_direct_gap_eV": 6.84, "least_direct_gap_at": "zone-boundary point k = (0.5, 0.5, −0.5)", "band_gap_with_spin_orbit_eV": 6.82}, "ground_state": {"method": "r²SCAN+rVV10", "program": "dft", "energy_above_hull_meV_per_atom": 118, "band_gap_eV": 5.51, "magnetic_order": "none"}, "notes_on_the_results": {"notes": ["At their nearest, the two edges' k-points lie 0.27 Å⁻¹ apart.", "Spin–orbit coupling doesn't change the gap in r²SCAN on this structure, and so is taken not to change HSE06's.", "The remaining notes are on the crystal's structure and ground state.", "Its volume ends 12% smaller and its cell's c ends 7% shorter than in the measured structure from which it began. The calculation leaves out thermal and zero-point expansion."]}, "run_times": {"this_property": ["HSE06 single point with band energies (34 atoms, 24 k-points, bands at 6 k-points): 14 s on 16 vCPUs (AMD EPYC).", "r²SCAN single point (34 atoms, 36 k-points): 4 s on 4 vCPUs (AMD EPYC).", "r²SCAN single point (34 atoms, 162 k-points): 8 s on 16 vCPUs (AMD EPYC).", "r²SCAN single point with band energies, 2 runs (34 atoms, 36 k-points): 8 s (bands at 48 k-points) and 9 s (bands at 87 k-points) on 16 vCPUs (AMD EPYC).", "r²SCAN+SOC single point with band energies (34 atoms, 36 k-points, with a search for the band edges over many further k-points): 11 s on 16 vCPUs (AMD EPYC).", "Together these used 14 vCPU-minutes.", "Of these, the runs added for a study of the band edges with spin–orbit coupling (methods run: r²SCAN, r²SCAN+SOC) used 9.9 vCPU-minutes.", "A calculation may also rest on runs that weren't added for it."]}}